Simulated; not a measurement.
{"formula": "Ca2ZrTiSi2O10", "space_group": "P-1", "property": "Seebeck coefficient against doping and temperature", "of": {"carriers": "electrons"}, "method": {"name": "Boltzmann equation at a constant relaxation time, on r²SCAN's bands with spin–orbit coupling", "program": "The DFT code and BoltzTraP2 26.3.1", "known_error": "In our only tests with gaps over 1 eV in r²SCAN, on three oxides and TiCoSb, whose gaps reach 2.2 eV, it fell short of all 14 measured coefficients, typically by a third."}, "notes": ["BoltzTraP2 interpolated the bands from 338 k-points that symmetry leaves distinct, and misses further points near the edges by about 1 meV.", "Each mass is that of one parabolic band with as many electrons and the same conductivity or Seebeck coefficient.", "While one sign of carrier conducts, the coefficient depends on how the relaxation time changes with energy, and not on its length. The second set of values has scattering in proportion to the density of states, which in doped crystals missed measurements by more, nearly always falling short, and sometimes had the wrong sign.", "The highest power factor is sought among the dopings of 10¹⁷ to 10²¹ per cm³ that give the coefficient the carriers' own sign, and leave the Fermi level within 0.5 eV of the gap.", "Doping only moves the Fermi level in the static crystal's bands, which is crude at 10²¹ per cm³. Phonon drag and polarons are left out, and whether the crystal can be so doped or so heated isn't calculated.", "The remaining notes are on the crystal's structure and ground state.", "In a wide-gap oxide of Ti, V, Nb, Ta, Mo or W, the gap in r²SCAN is typically 0 to 15% below the measured edge of absorption, by our tests."], "caution": "Some of these results are doubtful; see the notes after them.", "values": {"net_doping_per_cm3": [1e+18, 1e+19, 1e+20, 1e+21], "seebeck_coefficient_microvolt_per_K": {"300 K": [-756, -558, -358, -153], "600 K": [-778, -579, -380, -174], "900 K": [-792, -594, -395, -191]}, "seebeck_coefficient_with_scattering_by_density_of_states_microvolt_per_K": {"300 K": [-762, -564, -366, -169], "600 K": [-784, -586, -387, -180], "900 K": [-793, -595, -396, -190]}, "seebeck_coefficient_by_axis_microvolt_per_K": {"best conducting": {"300 K": [-758, -560, -361, -155], "600 K": [-778, -579, -380, -174], "900 K": [-785, -586, -387, -181]}, "second": {"300 K": [-679, -480, -281, -76], "600 K": [-775, -588, -393, -224], "900 K": [-1089, -891, -696, -526]}, "third": {"300 K": [-677, -479, -280, -81], "600 K": [-753, -555, -357, -166], "900 K": [-800, -602, -404, -212]}}, "conductivity_over_relaxation_time_1e18_per_ohm_m_s": {"300 K": [0.0046, 0.046, 0.46, 4.3], "600 K": [0.0036, 0.036, 0.35, 3.3], "900 K": [0.0028, 0.028, 0.28, 2.5]}, "conductivity_over_relaxation_time_by_axis_1e18_per_ohm_m_s": {"best conducting": {"300 K": [0.013, 0.13, 1.3, 13], "600 K": [0.011, 0.11, 1.0, 9.7], "900 K": [0.0081, 0.081, 0.8, 7.4]}, "second": {"300 K": [0.00025, 0.0025, 0.024, 0.15], "600 K": [0.00012, 0.0013, 0.012, 0.1], "900 K": [0.0002, 0.002, 0.02, 0.21]}, "third": {"300 K": [0.00013, 0.0013, 0.012, 0.076], "600 K": [6.3e-05, 0.00063, 0.0062, 0.05], "900 K": [4.8e-05, 0.00048, 0.0047, 0.042]}}, "fermi_level_above_the_conduction_band_bottom_eV": {"300 K": [-0.18, -0.12, -0.06, 0.02], "600 K": [-0.39, -0.27, -0.15, -0.02], "900 K": [-0.62, -0.44, -0.26, -0.07]}, "conductivity_mass_in_electron_masses": {"300 K": [6.1, 6.1, 6.1, 6.5], "600 K": [7.9, 7.9, 8.0, 8.6], "900 K": [10, 10, 10, 11]}, "seebeck_mass_in_electron_masses": {"300 K": [7.6, 7.6, 7.5, 6.3], "600 K": [4.5, 4.5, 4.5, 3.8], "900 K": [3.4, 3.4, 3.3, 3.0]}, "highest_power_factor_over_relaxation_time_1e10_W_per_m_K2_s": {"300 K": 11, "600 K": 10, "900 K": 9.3}, "doping_at_that_power_factor_per_cm3": {"300 K": 7e+20, "600 K": 8e+20, "900 K": 9e+20}, "seebeck_coefficient_at_that_power_factor_microvolt_per_K": {"300 K": -192, "600 K": -199, "900 K": -201}, "gap_of_these_bands_eV": 3.67}, "structure": {"cell": {"a": 5.415, "b": 5.583, "c": 7.252, "alpha": 104.26, "beta": 102.65, "gamma": 106.41}, "sites": [["Ca", "2i", 0.3373, 0.6684, 0.7041], ["Zr", "1a", 0, 0, 0], ["Ti", "1b", 0, 0, 0.5], ["Si", "2i", 0.323, 0.6858, 0.2556], ["O", "2i", 0.0876, 0.9294, 0.7379], ["O", "2i", 0.0943, 0.6815, 0.3733], ["O", "2i", 0.2724, 0.3915, 0.1113], ["O", "2i", 0.323, 0.8888, 0.1289], ["O", "2i", 0.3894, 0.2396, 0.5691]], "relaxed_in": "r²SCAN", "starting_structure": "a calculated one from the Materials Project"}, "ground_state": {"method": "r²SCAN", "program": "dft", "energy_above_hull_meV_per_atom": 10, "magnetic_order": "none"}, "notes_on_the_results": {"notes": ["The electrons are so heavy that they may hop rather than move in bands, which the calculation assumes.", "The bands have a gap of 3.67 eV, against a gap of 3.67 eV without spin–orbit coupling.", "Within 0.3 eV of their bottom, the conduction bands have minima at the zone-boundary point k = (0, 0.5, 0) (one valley). Here k is in the reciprocal axes of the conventional cell. Valleys with a barrier of under 15 meV between them count as one.", "The values without an axis are for grains of all orientations side by side. In so low a symmetry the axes are the conductivity's principal ones, which are found anew at each doping and temperature. It can conduct under 5% as well along the second and along the third as it does at best, so the coefficient there is of little use."]}, "run_times": {"this_property": ["r²SCAN+SOC single point with band energies, 2 runs (16 atoms, 60 k-points): 51 s (bands at 255 k-points) and 1.8 min (bands at 123 k-points) on 16 vCPUs.", "BoltzTraP2, band interpolation and Boltzmann transport (16 atoms, 13 bands, 338 irreducible k-points): 5 s on 4 vCPUs (Intel Xeon).", "BoltzTraP2, band interpolation and search for valleys (16 atoms, 13 bands, 338 irreducible k-points): 2 s on 4 vCPUs (Intel Xeon).", "Together these used 43 vCPU-minutes."]}}